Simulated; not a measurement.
{"formula": "Mg2PtSi", "space_group": "P6_3/mmc", "property": "vacancy", "of": {"defect": "Pt vacancy", "ends_as": "another defect, in which one Si atom has moved into the empty site", "charge": 0}, "method": {"name": "r²SCAN supercell, relaxed in a fixed cell", "program": "dft", "known_error": "In 25 pure metals the vacancy's energy was 0.3 eV from the measured one on average and up to 1.1 eV off; no alloy or metallic compound was checked, and of magnetic compounds only two oxides, whose O vacancies were 0.3 and 0.9 eV too high."}, "notes": ["It is in a supercell of 56 atoms that repeats every 9.5 Å.", "In the compound the chemical potential of Pt is at most its element's, and wherever it is lower, the vacancy costs less by as much.", "The values leave out spin–orbit coupling."], "caution": "Some of these results are doubtful; see the notes after them.", "structure": {"cell": {"a": 4.274, "c": 8.521}, "sites": [["Mg", "4f", "1/3", "2/3", 0.5848], ["Pt", "2c", "1/3", "2/3", 0.25], ["Si", "2b", 0, 0, 0.25]], "relaxed_in": "r²SCAN", "starting_structure": "a measured one from the Crystallography Open Database"}, "values": {"formation_energy_with_its_atom_put_in_its_element_eV": 3.74, "the_same_with_no_atom_moved_eV": 4.56, "element_as": "fcc Pt (space group Fm-3m)", "change_of_net_moment_muB": 0.0}, "ground_state": {"method": "r²SCAN", "program": "dft", "energy_above_hull_meV_per_atom": 0, "magnetic_order": "none"}, "notes_on_the_results": {"notes": ["Relaxing moves the nearest atoms: 3 Si by 0.01 Å outwards; 8 Mg by between 0.21 Å inwards and 1.73 Å outwards. That counts only the distance from the site, and the whole move is up to 2.61 Å. One Si atom has left its own site and ends in the empty one. The distances that shorten by 0.4 Å or more, to under 3.6 Å, are 1 Mg–Pt from 5.13 to 2.67 Å, 2 Mg–Mg from 4.27 to 2.83 Å, 1 Mg–Si from 7.53 to 2.66 Å, 2 Mg–Mg from 5.12 to 3.00 Å, 2 Mg–Si from 6.18 to 2.81 Å, 1 Mg–Si from 5.70 to 2.80 Å and 12 more, which may include new bonds. One further Si atom moves by 5.2 Å.", "The defect shifts the Fermi level of so small a cell, so the energy can lie 0.5 eV above a lone defect's.", "A learned potential (PET-OMat) gave DFT its first guess, and found no other low minimum by pushing the atoms around this vacancy. The potential also relaxed nearby atoms of other elements into the empty site. Only its lowest result was a further starting structure for DFT, with one Si moved in from 4.9 Å away, though the nearest Si lies at 2.5 Å. That led to the lowest form. A form with the site still empty could persist behind a barrier, which wasn't calculated. Such a search can miss a still lower form. Also relaxed: the same site from its first guess, 0.67 eV higher (its largest move is Si's 0.09 Å)."]}, "run_times": {"this_property": ["The learned potential PET-OMat, relaxations of a supercell with a vacancy (55 atoms, 1 defect position): 29 s on 16 vCPUs (Intel Xeon).", "r²SCAN relaxation in a fixed cell, 3 runs (3×3×3 k-mesh): from 79 s (55 atoms, 4 steps) to 3.5 min (55 atoms, 5 steps) on 16 vCPUs, summing to 8.2 min.", "r²SCAN single point, 6 runs: from 24 s (8 atoms, 1,050 k-points) to 8.6 min (55 atoms, 150 k-points) on 16 vCPUs, summing to 19 min.", "r²SCAN single point, 3 runs: from 17 s (8 atoms, 189 k-points) to 12 min (55 atoms, 3×3×3 k-mesh, spin-polarised) on 4 vCPUs, summing to 16 min.", "Together these used 8.5 vCPU-hours.", "Its runs, timed or not, include those on the perfect crystal, but not any shared ones behind its element's energy.", "Besides those, the learned potential PET-OMat, relaxations with an atom of another element moved into the empty site: 8 min on 16 vCPUs (AMD EPYC), for 64 vacancies at once."]}}